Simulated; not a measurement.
{"material": "amorphous Si₀.₆Ti₀.₄O₂ on Ge", "family": "amorphous insulators on silicon, germanium and other cubic channels", "design": {"channel": "Ge", "host": "Si", "guest": "Ti", "share": 0.4, "nitrogen": 0}, "what": "one cell of amorphous Si₀.₆Ti₀.₄O₂", "formula": "Ti15O74Si22", "method": "Quenched from the melt with the learned potential PET-MAD, which also gave the vibrations, and relaxed with its cell in r²SCAN (our DFT code). The gap with vibrations is from one snapshot, so its difference from the gap at rest is noisy. A gap is at Γ. It passes over one filled level for every 20 anions, and up to as many empty ones that are spread over fewer than ten atoms. The optical permittivity is from r²SCAN in VASP.", "check_against_measurements": {"summary": "This method failed its check, against internal photoemission from one group on 12 channels and photoemission from seven groups on silicon. Between channels, a change in the insulator's conduction edge over the channel's valence edge was 0.68 eV off (root mean square), where 0.5 was allowed and predicting no change gives 0.70. A change of insulator was 0.69 eV off for electrons, against 0.64, and 0.87 for holes, against 0.92. Without silica, both were about twice as far off as predicting no change. Against internal photoemission, the conduction edges of insulators other than silica lay 0.5 eV too low on silicon, on average, and 0.5 eV too high on germanium. Barriers for holes were 0.7 eV too high on average, and Al₂O₃'s and HfO₂'s on silicon 0.9 to 2.3 eV too high. Nine of the alloy channels weren't compared, SiGe among them. The channel's gap, which the barrier for electrons subtracts, is unchecked, as are the density, the permittivity and the bonds.", "properties": {}}, "caveats": ["By our own rule, a cell is partly crystallised if its cations' strongest Bragg peak is over half a perfect crystal's. Glassy ones have 0.15 to 0.4 of it, and some lie between.", "The hybrid's gaps of these glasses can miss those of real films by about 2 eV either way. Silica's is 9.9 eV against a measured 8.9 (Afanas'ev and Stesmans, 2000)."], "quench_ps": 13.8, "partly_crystallised": false, "density_g_cm3": 2.511, "optical_permittivity_zz": 2.78, "gap_ev": {"r2scan": 4.112, "hse06": 5.418, "dielectric_dependent_pbe0": 7.341, "dielectric_dependent_pbe0_with_vibrations": 7.033}, "cations": {"Si": {"anions_around": 4.0, "median_bond_angstrom": 1.624}, "Ti": {"anions_around": 4.533, "median_bond_angstrom": 1.839}}, "largest_force_left_ev_angstrom": 0.048, "structure_from_learned_potential": {"lattice_angstrom": [[11.866, 0.0, 0.0], [0.0, 11.866, 0.0], [0.0, 0.0, 11.866]], "sites_fractional": [["Si", 0.0456, 0.2499, 0.4144], ["O", 0.3481, 0.5024, 0.6399], ["Ti", 0.1173, 0.5582, 0.1211], ["O", 0.1275, 0.5512, 0.2764], ["O", 0.5923, 0.4697, 0.6197], ["Si", 0.6683, 0.7583, 0.3183], ["Si", 0.5448, 0.4706, 0.0848], ["O", 0.8506, 0.0219, 0.2563], ["O", 0.3497, 0.2199, 0.3661], ["O", 0.1392, 0.8509, 0.8943], ["O", 0.4519, 0.24, 0.5674], ["Ti", 0.1829, 0.7068, 0.4349], ["Ti", 0.4711, 0.5412, 0.5603], ["O", 0.6999, 0.7131, 0.1938], ["O", 0.2167, 0.8724, 0.1097], ["O", 0.9881, 0.4512, 0.7301], ["O", 0.5466, 0.8266, 0.7615], ["O", 0.4816, 0.6863, 0.6006], ["O", 0.9142, 0.2501, 0.446], ["Si", 0.2104, 0.3128, 0.0614], ["O", 0.1136, 0.2183, 0.0738], ["O", 0.3191, 0.458, 0.8516], ["Si", 0.1352, 0.8026, 0.0229], ["Si", 0.7954, 0.5631, 0.4152], ["O", 0.9163, 0.5329, 0.3603], ["O", 0.4513, 0.2829, 0.7959], ["O", 0.6085, 0.3723, 0.1584], ["O", 0.2418, 0.1012, 0.2084], ["O", 0.5293, 0.9016, 0.5454], ["O", 0.8772, 0.1714, 0.0817], ["Ti", 0.6794, 0.9458, 0.9827], ["Ti", 0.9132, 0.3223, 0.7756], ["O", 0.4975, 0.0797, 0.7104], ["O", 0.7032, 0.4899, 0.3452], ["O", 0.82, 0.9618, 0.046], ["Si", 0.7216, 0.4247, 0.6106], ["Si", 0.8103, 0.2088, 0.5227], ["O", 0.4753, 0.5031, 0.4075], ["Ti", 0.8155, 0.0485, 0.7487], ["O", 0.0308, 0.0278, 0.1394], ["O", 0.8939, 0.344, 0.9282], ["O", 0.5389, 0.7188, 0.3434], ["Ti", 0.5753, 0.4226, 0.3084], ["Si", 0.0489, 0.5105, 0.3828], ["O", 0.4759, 0.5182, 0.1972], ["O", 0.3918, 0.6598, 0.7964], ["Si", 0.1105, 0.1312, 0.1799], ["Si", 0.894, 0.0431, 0.1281], ["Ti", 0.0595, 0.8734, 0.7638], ["Ti", 0.1433, 0.1513, 0.6603], ["O", 0.3665, 0.9018, 0.2976], ["Si", 0.333, 0.2028, 0.231], ["O", 0.3417, 0.7091, 0.2012], ["O", 0.69, 0.2508, 0.9995], ["Ti", 0.5953, 0.1886, 0.1096], ["Si", 0.4672, 0.2092, 0.4358], ["Si", 0.9343, 0.6742, 0.0121], ["O", 0.9985, 0.7919, 0.0463], ["Si", 0.2554, 0.9066, 0.6049], ["O", 0.1564, 0.4351, 0.0426], ["O", 0.0854, 0.596, 0.4834], ["O", 0.793, 0.5249, 0.5468], ["O", 0.3395, 0.8464, 0.6921], ["O", 0.2993, 0.2767, 0.9637], ["O", 0.0811, 0.3814, 0.4076], ["O", 0.1813, 0.8087, 0.5471], ["O", 0.7572, 0.6948, 0.4024], ["O", 0.8541, 0.1745, 0.648], ["O", 0.0613, 0.1897, 0.2936], ["O", 0.5575, 0.2931, 0.3796], ["O", 0.4489, 0.1881, 0.1634], ["O", 0.9686, 0.5805, 0.1063], ["O", 0.6194, 0.805, 0.009], ["Ti", 0.5884, 0.9559, 0.6839], ["O", 0.7234, 0.313, 0.5319], ["O", 0.6618, 0.8939, 0.3309], ["Ti", 0.4225, 0.6316, 0.3045], ["O", 0.1564, 0.9791, 0.6745], ["O", 0.3195, 0.984, 0.5141], ["O", 0.4804, 0.4055, 0.9854], ["O", 0.6909, 0.987, 0.8354], ["O", 0.1817, 0.5984, 0.7551], ["O", 0.7779, 0.3866, 0.7275], ["O", 0.9399, 0.9618, 0.7756], ["O", 0.0504, 0.2267, 0.7446], ["O", 0.1686, 0.7944, 0.3098], ["O", 0.837, 0.1626, 0.8566], ["O", 0.3227, 0.6522, 0.4242], ["O", 0.6703, 0.1488, 0.232], ["Si", 0.6801, 0.6951, 0.0601], ["Si", 0.2746, 0.8277, 0.2274], ["O", 0.9814, 0.6259, 0.8932], ["O", 0.1162, 0.1872, 0.5139], ["O", 0.2879, 0.1754, 0.6993], ["O", 0.5893, 0.0475, 0.044], ["Si", 0.3905, 0.3529, 0.8963], ["O", 0.7298, 0.985, 0.6364], ["Si", 0.4421, 0.7564, 0.7131], ["Si", 0.4237, 0.1929, 0.6944], ["Ti", 0.7184, 0.0409, 0.3271], ["Si", 0.3097, 0.5559, 0.761], ["O", 0.177, 0.6717, 0.0387], ["O", 0.0092, 0.7466, 0.7034], ["O", 0.2755, 0.3183, 0.1828], ["O", 0.6146, 0.5766, 0.0365], ["Si", 0.8218, 0.2344, 0.973], ["O", 0.7507, 0.1058, 0.4583], ["O", 0.5141, 0.0825, 0.4079], ["Ti", 0.0314, 0.5966, 0.7551], ["Ti", 0.4447, 0.9475, 0.4294], ["O", 0.8016, 0.6883, 0.0001]]}, "structure_after_r2scan": {"lattice_angstrom": [[12.043, -0.02, -0.101], [-0.02, 11.839, -0.266], [-0.101, -0.266, 11.695]], "sites_fractional": [["Si", 0.0479, 0.2463, 0.4129], ["O", 0.3533, 0.5014, 0.6499], ["Ti", 0.1159, 0.5639, 0.1281], ["O", 0.12, 0.5593, 0.2908], ["O", 0.5989, 0.4709, 0.63], ["Si", 0.6771, 0.7567, 0.3233], ["Si", 0.551, 0.4666, 0.0916], ["O", 0.8633, 0.0265, 0.2547], ["O", 0.3501, 0.2237, 0.3602], ["O", 0.1318, 0.8469, 0.8888], ["O", 0.4435, 0.2474, 0.5686], ["Ti", 0.1786, 0.6983, 0.4215], ["Ti", 0.4762, 0.537, 0.5724], ["O", 0.7083, 0.7058, 0.1976], ["O", 0.2201, 0.8689, 0.1029], ["O", 0.9908, 0.4397, 0.7208], ["O", 0.53, 0.843, 0.7679], ["O", 0.4813, 0.6846, 0.6094], ["O", 0.918, 0.2465, 0.4409], ["Si", 0.2073, 0.3153, 0.0587], ["O", 0.1136, 0.2189, 0.0682], ["O", 0.3299, 0.4747, 0.8688], ["Si", 0.1315, 0.8002, 0.0177], ["Si", 0.7978, 0.5669, 0.4305], ["O", 0.9163, 0.5307, 0.3773], ["O", 0.4469, 0.2918, 0.7957], ["O", 0.6146, 0.3718, 0.167], ["O", 0.2454, 0.1022, 0.1942], ["O", 0.5184, 0.8993, 0.5447], ["O", 0.88, 0.1723, 0.0829], ["Ti", 0.6794, 0.9395, 0.9755], ["Ti", 0.9138, 0.3169, 0.7764], ["O", 0.4939, 0.0871, 0.7086], ["O", 0.7034, 0.4922, 0.3608], ["O", 0.818, 0.9619, 0.0415], ["Si", 0.7277, 0.4314, 0.6207], ["Si", 0.8155, 0.2154, 0.5202], ["O", 0.4746, 0.5093, 0.414], ["Ti", 0.8122, 0.0467, 0.7402], ["O", 0.0335, 0.0262, 0.1244], ["O", 0.8971, 0.3411, 0.9325], ["O", 0.5474, 0.7231, 0.3457], ["Ti", 0.577, 0.4239, 0.3186], ["Si", 0.0478, 0.5078, 0.396], ["O", 0.4831, 0.5178, 0.2043], ["O", 0.3817, 0.6746, 0.8025], ["Si", 0.1144, 0.1297, 0.1703], ["Si", 0.8981, 0.0437, 0.1229], ["Ti", 0.0532, 0.8684, 0.7556], ["Ti", 0.1417, 0.1486, 0.6623], ["O", 0.3622, 0.8998, 0.2961], ["Si", 0.3355, 0.2043, 0.2222], ["O", 0.3484, 0.7031, 0.1956], ["O", 0.6941, 0.2506, 0.0029], ["Ti", 0.5966, 0.1859, 0.1057], ["Si", 0.4632, 0.2125, 0.4357], ["Si", 0.9347, 0.6695, 0.0071], ["O", 0.997, 0.7903, 0.0423], ["Si", 0.2441, 0.9067, 0.5972], ["O", 0.151, 0.437, 0.0493], ["O", 0.0932, 0.5911, 0.4999], ["O", 0.7954, 0.5368, 0.565], ["O", 0.3268, 0.8431, 0.6814], ["O", 0.2909, 0.2838, 0.955], ["O", 0.0821, 0.3782, 0.4066], ["O", 0.1693, 0.8135, 0.5281], ["O", 0.7631, 0.6982, 0.4127], ["O", 0.8573, 0.1804, 0.6469], ["O", 0.0674, 0.1838, 0.2898], ["O", 0.5561, 0.2948, 0.3865], ["O", 0.4513, 0.1884, 0.1579], ["O", 0.9706, 0.5819, 0.1049], ["O", 0.6259, 0.7985, 0.0113], ["Ti", 0.581, 0.9622, 0.6821], ["O", 0.7353, 0.3239, 0.5303], ["O", 0.6797, 0.8926, 0.3314], ["Ti", 0.4284, 0.637, 0.3085], ["O", 0.1489, 0.9779, 0.673], ["O", 0.3098, 0.9894, 0.5159], ["O", 0.4816, 0.3939, 0.9967], ["O", 0.6956, 0.9786, 0.8275], ["O", 0.1803, 0.5894, 0.76], ["O", 0.7814, 0.39, 0.7378], ["O", 0.9315, 0.9543, 0.7601], ["O", 0.0516, 0.22, 0.7531], ["O", 0.1684, 0.7821, 0.2925], ["O", 0.8342, 0.1596, 0.8551], ["O", 0.3221, 0.6632, 0.4204], ["O", 0.6696, 0.1393, 0.2272], ["Si", 0.6852, 0.6889, 0.0613], ["Si", 0.276, 0.8198, 0.2199], ["O", 0.9771, 0.6193, 0.8845], ["O", 0.1148, 0.1862, 0.5154], ["O", 0.2855, 0.1751, 0.7007], ["O", 0.5892, 0.0453, 0.0309], ["Si", 0.3879, 0.3589, 0.9008], ["O", 0.7167, 0.9967, 0.6263], ["Si", 0.4319, 0.764, 0.7154], ["Si", 0.4179, 0.198, 0.6936], ["Ti", 0.7306, 0.0387, 0.3209], ["Si", 0.3102, 0.561, 0.7698], ["O", 0.1699, 0.6688, 0.0358], ["O", 0.0105, 0.7372, 0.6946], ["O", 0.2788, 0.32, 0.1784], ["O", 0.6181, 0.5693, 0.0384], ["Si", 0.8235, 0.2342, 0.9752], ["O", 0.7496, 0.1134, 0.4542], ["O", 0.5057, 0.0836, 0.4132], ["Ti", 0.0327, 0.5868, 0.7458], ["Ti", 0.4331, 0.9523, 0.4323], ["O", 0.803, 0.6795, 0.9984]]}, "run_times": ["r²SCAN and HSE06 on the channel's crystal in our DFT code (8 atoms): 44 s on 16 vCPUs (Intel Xeon).", "melt, quench and vibrations of the glass with PET-MAD, 6 runs (111 atoms): 844 to 1,694 s each on 4 vCPUs (AMD EPYC, Intel Xeon).", "r²SCAN relaxation of the glass in our DFT code, 6 runs (111 atoms): 128 to 650 s each on 16 vCPUs (AMD EPYC).", "levels of the glass in our DFT code, once with HSE06 and twice with dielectric-dependent PBE0, 6 runs (111 atoms): 292 to 588 s each on 16 vCPUs (AMD EPYC, Intel Xeon).", "melt and quench of the insulator on the channel with PET-MAD, 10 runs (239 atoms): 868 to 1,263 s each on 16 vCPUs (AMD EPYC).", "r²SCAN relaxation of the stack in our DFT code, 10 runs (239 atoms): 219 to 522 s each on 16 vCPUs (AMD EPYC, Intel Xeon)."]}